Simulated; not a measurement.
{"formula": "SrSn(PO4)2", "space_group": "C2/c", "property": "surface energy and band edges", "of": {"face": "(1 0 0)", "termination": "half a plane of Sr, with O at 0.77 Å beneath it as cut"}, "method": {"name": "r²SCAN on a slab, with HSE06 for the band edges that are marked so", "program": "dft", "known_error": "In our tests on ten faces, ionisation energies were on average 0.4 eV off in HSE06 and 0.8 in r²SCAN, and up to 1.1 and 1.7 too low (MgO), and seven faces' affinities 0.3 and 0.4 eV off on average, and up to 0.9 and 1.2; the surface energy is untested."}, "notes": ["The cut leaves half of one plane on each side, and a face that ends in a whole plane can have very different values.", "The cut breaks 18.8 Sr–O (2.61 to 2.74 Å) bonds per nm², for the two new faces together.", "The slab is bare and stoichiometric. A learned potential (PET-OMat) chose its cut and starting positions, from which r²SCAN relaxed it, with its middle held. A reconstruction may have been missed.", "The values leave out spin–orbit coupling.", "The remaining notes are on the crystal's structure and ground state.", "The gap in r²SCAN is typically 20 to 30% too narrow, by our tests."], "values": {"surface_energy_J_per_m2": 0.88, "ionisation_energy_eV": 4.92, "electron_affinity_eV": 0.24, "ionisation_energy_hse06_eV": 5.76, "electron_affinity_hse06_eV": -0.07, "tensile_surface_stress_averaged_over_directions_N_per_m": -0.8, "outer_atoms_move_out_from_slab_middle_A": {"Sr": -0.38}}, "structure": {"cell": {"a": 16.746, "b": 5.24, "c": 8.133, "beta": 115.98}, "sites": [["Sr", "4e", 0, 0.6796, 0.25], ["Sn", "4c", 0.25, 0.25, 0], ["P", "8f", 0.1416, 0.2383, 0.258], ["O", "8f", 0.0513, 0.2801, 0.1012], ["O", "8f", 0.1416, 0.0197, 0.8544], ["O", "8f", 0.1584, 0.459, 0.3983], ["O", "8f", 0.2209, 0.2297, 0.2127]], "relaxed_in": "r²SCAN", "starting_structure": "a measured one from the Crystallography Open Database", "slab": {"atoms": 144, "thickness_A": 22.6, "surface_cell": {"a": 8.13, "b": 10.48, "gamma": 90.0}}}, "ground_state": {"method": "r²SCAN", "program": "dft", "energy_above_hull_meV_per_atom": 0, "magnetic_order": "none"}, "run_times": {"this_property": ["The learned potential PET-OMat, first guess at the structure, which DFT may not use (24 atoms): 12 s on 4 vCPUs (AMD EPYC).", "The learned potential PET-OMat, screening and relaxations of candidate slabs, 4 runs: from 6.0 min (at most 128 atoms, 1 face) to 25 min (at most 128 atoms, 14 faces) on 16 vCPUs, summing to 44 min.", "r²SCAN relaxation in a fixed cell, 8 runs (4 k-points, cell with vacuum): from 57 s (96 atoms, 5 steps) to 2.8 min (144 atoms, 6 steps) on 16 vCPUs (AMD EPYC), summing to 15 min.", "r²SCAN single point, 16 runs: from 12 s (48 atoms, 24 k-points) to 2.2 min (144 atoms, 8 k-points, cell with vacuum) on 16 vCPUs (AMD EPYC), summing to 14 min.", "r²SCAN single point (24 atoms, 54 k-points): 30 s on 4 vCPUs (AMD EPYC).", "r²SCAN single point with band energies, 4 runs (144 atoms, cell with vacuum): from 2.5 min (6 k-points, bands at 14 k-points) to 5.2 min (8 k-points, bands at 18 k-points) on 16 vCPUs (AMD EPYC), summing to 14 min.", "r²SCAN single point with band energies, 2 runs (24 atoms, bands at 1 k-point): 10 s (16 k-points) and 13 s (36 k-points) on 4 vCPUs (AMD EPYC).", "HSE06 single point (24 atoms, 16 k-points): 12 s on 16 vCPUs (AMD EPYC).", "HSE06 single point, 4 runs (96 atoms, cell with vacuum): from 21 min (3 k-points) to 2.4 h (4 k-points) on 32 vCPUs (AMD EPYC), summing to 5.4 h.", "Together these used 197 vCPU-hours.", "These runs were for 4 cuts of its faces together."]}}